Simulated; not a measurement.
{"series": "Ions by the loss of hfac from GaMeₙ(hfac), in the gas", "what_changes": "the number of Me ligands, n", "about": "These values are gathered from the members' own records, and the series may have further members that aren't given here. A pair of members is compared in the methods that have both. The methods disagree on it if two put it in opposite orders, each by more than any stated margin, and it's otherwise too close to tell if one is within that margin. Signs are counted likewise. A percentage is null where the mean size is within the margin. Agreement between methods doesn't show that they're right.", "quantities": [{"quantity": "the threshold at 0 K of dissociative attachment, with the electron on what is lost, in eV", "methods_and_checks": ["A threshold is the least energy that an electron has to bring for the parts at rest, with no barrier or resonance calculated, and a negative one means that the step gives out energy. Single points in PySCF, in a triple-zeta basis with diffuse functions (quadruple zeta for CCSD(T)), on ωB97X-D3(BJ) structures, with a shared spin–orbit shift and, unless the value is vertical, zero-point energy. A member may never have been made. Each ion has the lowest form that any start reached. Other isomers weren't searched for, and may lie lower. Thresholds of attachment aren't checked against measurements."], "members": [{"member": "e⁻ + Ga(hfac) → Ga + hfac⁻", "ωB97M-V": 0.58, "PBE0-D3(BJ)": 0.57, "r²SCAN-D4": 0.59, "B2GP-PLYP-D3(BJ)": 0.66}, {"member": "e⁻ + GaMe(hfac) → GaMe + hfac⁻", "ωB97M-V": -0.76, "PBE0-D3(BJ)": -0.58, "r²SCAN-D4": -0.51, "B2GP-PLYP-D3(BJ)": -0.65}, {"member": "e⁻ + GaMe2(hfac) → GaMe2 + hfac⁻", "ωB97M-V": 0.88, "PBE0-D3(BJ)": 0.82, "r²SCAN-D4": 0.83, "B2GP-PLYP-D3(BJ)": 0.97}], "agreement": {"margin": 0.05, "all methods": {"on_each_member's_sign": {"agree": 3, "disagree": 0}, "on_each_pair's_order": {"agree": 3, "disagree": 0}}, "PBE0-D3(BJ) against ωB97M-V": {"on_each_member's_sign": {"agree": 3, "disagree": 0}, "on_each_pair's_order": {"agree": 3, "disagree": 0}, "mean_difference": 0.0367, "mean_absolute_difference_as_percent_of_the_mean_size": 11.3, "mean_absolute_difference_in_changes_between_members_as_percent_of_their_mean_size": 14.6}, "r²SCAN-D4 against ωB97M-V": {"on_each_member's_sign": {"agree": 3, "disagree": 0}, "on_each_pair's_order": {"agree": 3, "disagree": 0}, "mean_difference": 0.07, "mean_absolute_difference_as_percent_of_the_mean_size": 14.0, "mean_absolute_difference_in_changes_between_members_as_percent_of_their_mean_size": 18.3}, "B2GP-PLYP-D3(BJ) against ωB97M-V": {"on_each_member's_sign": {"agree": 3, "disagree": 0}, "on_each_pair's_order": {"agree": 3, "disagree": 0}, "mean_difference": 0.0933, "mean_absolute_difference_as_percent_of_the_mean_size": 12.6, "mean_absolute_difference_in_changes_between_members_as_percent_of_their_mean_size": 1.8}}}, {"quantity": "the threshold at 0 K of dissociative ionisation, in eV", "methods_and_checks": ["A threshold is the least energy that an electron has to bring for the parts at rest, with no barrier or resonance calculated, and a negative one means that the step gives out energy. Single points in PySCF, in a triple-zeta basis with diffuse functions (quadruple zeta for CCSD(T)), on ωB97X-D3(BJ) structures, with a shared spin–orbit shift and, unless the value is vertical, zero-point energy. A member may never have been made. Each ion has the lowest form that any start reached. Other isomers weren't searched for, and may lie lower. The check that follows covers only the members that are marked as within it. On 16 measured thresholds of dissociative ionisation (of halomethanes, three hydrides and three carbonyls), ωB97M-V is off by a mean of 0.25 eV (2.1%), which passes the limit of 3% that was set beforehand, as do its trends."], "members": [{"member": "e⁻ + Ga(hfac) → Ga⁺ + hfac + 2 e⁻", "ωB97M-V": 10.49, "PBE0-D3(BJ)": 10.59, "r²SCAN-D4": 10.77, "B2GP-PLYP-D3(BJ)": 10.78}, {"member": "e⁻ + GaMe(hfac) → GaMe⁺ + hfac + 2 e⁻", "ωB97M-V": 11.06, "PBE0-D3(BJ)": 11.12, "r²SCAN-D4": 11.23, "B2GP-PLYP-D3(BJ)": 11.28}, {"member": "e⁻ + GaMe2(hfac) → GaMe2⁺ + hfac + 2 e⁻", "ωB97M-V": 10.77, "PBE0-D3(BJ)": 10.72, "r²SCAN-D4": 10.85, "B2GP-PLYP-D3(BJ)": 11.02}], "agreement": {"margin": 0.05, "all methods": {"on_each_member's_sign": {"agree": 3, "disagree": 0}, "on_each_pair's_order": {"agree": 3, "disagree": 0}}, "PBE0-D3(BJ) against ωB97M-V": {"on_each_member's_sign": {"agree": 3, "disagree": 0}, "on_each_pair's_order": {"agree": 3, "disagree": 0}, "mean_difference": 0.0367, "mean_absolute_difference_as_percent_of_the_mean_size": 0.6, "mean_absolute_difference_in_changes_between_members_as_percent_of_their_mean_size": 26.3}, "r²SCAN-D4 against ωB97M-V": {"on_each_member's_sign": {"agree": 3, "disagree": 0}, "on_each_pair's_order": {"agree": 3, "disagree": 0}, "mean_difference": 0.177, "mean_absolute_difference_as_percent_of_the_mean_size": 1.6, "mean_absolute_difference_in_changes_between_members_as_percent_of_their_mean_size": 35.1}, "B2GP-PLYP-D3(BJ) against ωB97M-V": {"on_each_member's_sign": {"agree": 3, "disagree": 0}, "on_each_pair's_order": {"agree": 3, "disagree": 0}, "mean_difference": 0.253, "mean_absolute_difference_as_percent_of_the_mean_size": 2.4, "mean_absolute_difference_in_changes_between_members_as_percent_of_their_mean_size": 12.3}}}, {"quantity": "the threshold at 0 K of dissociative attachment, with the electron on what remains, in eV", "methods_and_checks": ["A threshold is the least energy that an electron has to bring for the parts at rest, with no barrier or resonance calculated, and a negative one means that the step gives out energy. Single points in PySCF, in a triple-zeta basis with diffuse functions (quadruple zeta for CCSD(T)), on ωB97X-D3(BJ) structures, with a shared spin–orbit shift and, unless the value is vertical, zero-point energy. A member may never have been made. Each ion has the lowest form that any start reached. Other isomers weren't searched for, and may lie lower. Thresholds of attachment aren't checked against measurements."], "members": [{"member": "e⁻ + Ga(hfac) → Ga⁻ + hfac", "note": "One determinant may give only part of the spin–orbit lowering of the free Ga⁻, so thresholds that produce it may be too high.", "ωB97M-V": 4.4, "PBE0-D3(BJ)": 4.22, "r²SCAN-D4": 4.19, "B2GP-PLYP-D3(BJ)": 4.66}, {"member": "e⁻ + GaMe2(hfac) → GaMe2⁻ + hfac", "ωB97M-V": 3.91, "PBE0-D3(BJ)": 3.93, "r²SCAN-D4": 3.96, "B2GP-PLYP-D3(BJ)": 4.21}], "agreement": {"margin": 0.05, "all methods": {"on_each_member's_sign": {"agree": 2, "disagree": 0}, "on_each_pair's_order": {"agree": 1, "disagree": 0}}, "PBE0-D3(BJ) against ωB97M-V": {"on_each_member's_sign": {"agree": 2, "disagree": 0}, "on_each_pair's_order": {"agree": 1, "disagree": 0}, "mean_difference": -0.08, "mean_absolute_difference_as_percent_of_the_mean_size": 2.4, "mean_absolute_difference_in_changes_between_members_as_percent_of_their_mean_size": 40.8}, "r²SCAN-D4 against ωB97M-V": {"on_each_member's_sign": {"agree": 2, "disagree": 0}, "on_each_pair's_order": {"agree": 1, "disagree": 0}, "mean_difference": -0.08, "mean_absolute_difference_as_percent_of_the_mean_size": 3.1, "mean_absolute_difference_in_changes_between_members_as_percent_of_their_mean_size": 53.1}, "B2GP-PLYP-D3(BJ) against ωB97M-V": {"on_each_member's_sign": {"agree": 2, "disagree": 0}, "on_each_pair's_order": {"agree": 1, "disagree": 0}, "mean_difference": 0.28, "mean_absolute_difference_as_percent_of_the_mean_size": 6.7, "mean_absolute_difference_in_changes_between_members_as_percent_of_their_mean_size": 8.2}}}]}